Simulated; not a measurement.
{"material": "KTa₀.₅Sb₀.₅O₃/PbZr₀.₅Ti₀.₅O₃ on KNbO₃(001)", "family": "junctions of perovskite oxides", "design": {"substrate": "KNbO3", "face": "001", "first": "KTa0.5Sb0.5O3", "second": "PbZr0.5Ti0.5O3"}, "junction": "KTa₀.₅Sb₀.₅O₃/PbZr₀.₅Ti₀.₅O₃ on KNbO₃(001)", "structure": "perovskite", "substrate": "KNbO₃", "face": "(001)", "method": {"program": "dft", "version": "0.2.0 for most permittivities and relaxations of superlattices", "settings": "PAW at 520 eV. Each layer is relaxed in r²SCAN as a strained bulk crystal. Its band edges are those of a dielectric-dependent hybrid, which is PBE0 with its share of exact exchange set once to the inverse of the layer's electronic permittivity in r²SCAN. r²SCAN adds the shifts from a finer k-mesh and from spin–orbit coupling. The potentials at the atoms of an r²SCAN superlattice line up the two layers, whose middles are held while the interfaces relax, and the barriers are the mean of its two interfaces'."}, "check_against_measurements": {"summary": "The barrier for holes was compared with five measured junctions (Schafranek et al., 2011; Treske et al., 2015; Baniecki et al., 2017; Kim et al., 2019; Hoffmann et al., 2026), which are too few for a verdict. Two of the five are photoemission values that their authors think 0.3 and 0.4 eV too small, and two more junctions were left out since laboratories disagree. Its mean error was 0.58 eV in a value, more than the measured values' mean size of 0.34 eV, and 0.43 eV in a change between two junctions, which beats predicting no change (0.73 eV) only through one of the five. Two barriers calculated as 1.1 eV were measured as 0.16 and 0.30 eV, and one calculated as −0.54 eV as 0.15 eV. HSE06, which hadn't been chosen beforehand, did better on the same five, with 0.37 eV in a value and 0.16 eV in a change. The barrier for electrons did worse than predicting no change, with a mean error of 1.2 eV on six junctions, whose values were derived from valence offsets and gaps, or from tunnelling fits that their authors call underestimates (Kim et al., 2017 and 2019; Cho et al., 2021). Alloys and the gaps are unchecked.", "properties": {"barrier for holes": {"bar": "missed, with too few cases, an error in a change of 0.43 eV, against a bar of 0.35 and 0.73 for predicting no change, and an error in a value of 0.58 eV, against a bar of 0.17", "least_change_taken_as_resolved": "0.75 eV"}}, "failed": {"barrier for electrons": "an error in a change of 0.83 eV, against a bar of 0.13 and 0.27 for predicting no change"}}, "warnings": "An alloy is one small ordered cell, the interfaces are undoped, and the atoms don't vibrate. Whether a layer could be grown, or would relax its strain, separate or take another structure, is untested. Each bulk layer keeps a centre of inversion, so a ferroelectric is calculated unpolarised. The superlattice's free planes can polarise. In five junctions with a titanate, barring their moves in the plane changed the r²SCAN line-up by up to 0.05 eV. Relaxed in the DFT code's r²SCAN, eleven alloys' lattice constants lay from 0.1% below to 0.8% above the interpolated ones, so an alloy's strains can be out by that much. Two B cations in equal amounts are in rock-salt order, whose gap may be far from a random alloy's. The layers share an AO plane at one interface and a BO₂ plane at the other, and the barriers are the mean of the two. Those planes leave no charge even where the cations' valences differ, so any electron gas is left out.", "definitions": "The barrier for electrons is the second layer's conduction edge less the first's, and that for holes is the first's valence edge less the second's. Of the four methods, the last is the result, and the only one that the check against measurements speaks of. The substrate only sets the lattice in the plane. Strain is positive under tension, against a lattice that in an alloy is interpolated linearly between calculated ones.", "barriers_from_the_first_layer_into_the_second_eV": {"r²SCAN": {"electrons": -0.156, "holes": -0.66}, "HSE06": {"electrons": -0.015, "holes": -1.025}, "dielectric-dependent hybrid": {"electrons": -0.337, "holes": -1.42}, "that hybrid with spin–orbit coupling": {"electrons": -0.368, "holes": -1.412}}, "calculated_alignment": "straddling (type I)", "layers": [{"material": "KTa₀.₅Sb₀.₅O₃", "is_an_ordered_model_of_an_alloy": true, "strains_along_the_cell_vectors_in_the_plane_percent": [0.48, 0.48], "principal_strains_in_the_plane_percent": [0.48, 0.48], "strain_along_the_growth_percent": -0.3, "mean_bonds_A": {"Ta–O": 1.992, "Sb–O": 1.994}, "mean_B_O_B_angles_degrees": {"in the plane": 180.0, "across the plane": 180.0}, "electronic_permittivity_r2scan": 4.21, "share_of_exact_exchange": 0.238, "orbitals_of_the_edges_r2scan": {"valence": {"O 2p": 1.0}, "conduction": {"O 2s": 0.201, "O 2p": 0.147, "Ta 6s": 0.01, "Ta 5d": 0.266, "Sb 5s": 0.374}}, "gap_eV": {"r²SCAN": 3.213, "HSE06": 4.285, "dielectric-dependent hybrid": 4.924, "that hybrid with spin–orbit coupling": 4.916}, "structure_before_relaxing_A": {"symbols": ["O", "O", "O", "O", "O", "O", "O", "O", "O", "O", "O", "O", "Ta", "Sb", "Sb", "Ta", "K", "K", "K", "K"], "cell": [[5.652, 0.0, 0.0], [0.0, 5.652, 0.0], [0.0, 0.0, 7.93118]], "positions": [[1.2717, 1.5543, -0.198303], [4.0977, 1.2717, 0.198303], [1.5543, 4.3803, -0.198303], [4.3803, 4.0977, 0.198303], [0.282566, 0.0, 1.982795], [2.543434, 2.826, 1.982795], [1.2717, 1.5543, 4.163893], [4.0977, 1.2717, 3.767287], [1.5543, 4.3803, 4.163893], [4.3803, 4.0977, 3.767287], [-0.282566, 0.0, 5.948385], [3.108566, 2.826, 5.948385], [0.0, 0.0, 0.0], [2.826, 2.826, 0.0], [0.0, 0.0, 3.96559], [2.826, 2.826, 3.96559], [2.826, 0.0, 1.982795], [0.0, 2.826, 1.982795], [2.826, 0.0, 5.948385], [0.0, 2.826, 5.948385]]}, "structure_after_relaxing_A": {"symbols": ["O", "O", "O", "O", "O", "O", "O", "O", "O", "O", "O", "O", "Ta", "Sb", "Sb", "Ta", "K", "K", "K", "K"], "cell": [[5.652, 0.0, 0.0], [0.0, 5.652, 0.0], [3.6e-05, 0.0, 7.929752]], "positions": [[1.411919, 1.411777, 7.929639], [4.240246, 1.411882, 0.000126], [1.41179, 4.240118, 7.929626], [4.240117, 4.240223, 0.000113], [0.000215, 5.3e-05, 1.982528], [2.825803, 2.826053, 1.982348], [1.414264, 1.414118, 3.965003], [4.237901, 1.414223, 3.964763], [1.414135, 4.237777, 3.964989], [4.237772, 4.237882, 3.96475], [5.651821, -5.3e-05, 5.947225], [2.826233, 2.825947, 5.947404], [-0.0, 0.0, 0.0], [2.826, 2.826, 0.0], [1.8e-05, -0.0, 3.964876], [2.826018, 2.826, 3.964876], [2.826036, -3.1e-05, 1.982421], [-1.8e-05, 2.825969, 1.982455], [2.826, 3.1e-05, 5.947331], [5.4e-05, 2.826031, 5.947297]]}}, {"material": "PbZr₀.₅Ti₀.₅O₃", "is_an_ordered_model_of_an_alloy": true, "strains_along_the_cell_vectors_in_the_plane_percent": [-0.93, -0.93], "principal_strains_in_the_plane_percent": [-0.93, -0.93], "strain_along_the_growth_percent": 1.16, "mean_bonds_A": {"Zr–O": 2.094, "Ti–O": 1.97}, "mean_B_O_B_angles_degrees": {"in the plane": 162.2, "across the plane": 168.5}, "electronic_permittivity_r2scan": 6.7, "share_of_exact_exchange": 0.149, "orbitals_of_the_edges_r2scan": {"valence": {"O 2p": 0.755, "Pb 6s": 0.237}, "conduction": {"O 2p": 0.013, "Zr 4d": 0.222, "Ti 3d": 0.738, "Pb 6p": 0.025}}, "gap_eV": {"r²SCAN": 2.397, "HSE06": 3.244, "dielectric-dependent hybrid": 3.167, "that hybrid with spin–orbit coupling": 3.136}, "structure_before_relaxing_A": {"symbols": ["O", "O", "O", "O", "O", "O", "O", "O", "O", "O", "O", "O", "Zr", "Ti", "Ti", "Zr", "Pb", "Pb", "Pb", "Pb"], "cell": [[5.652, 0.0, 0.0], [0.0, 5.652, 0.0], [0.0, 0.0, 8.113308]], "positions": [[1.2717, 1.5543, -0.202835], [4.0977, 1.2717, 0.202835], [1.5543, 4.3803, -0.202835], [4.3803, 4.0977, 0.202835], [0.282597, 0.0, 2.028327], [2.543403, 2.826, 2.028327], [1.5543, 1.2717, 4.259489], [4.3803, 1.5543, 3.853819], [1.2717, 4.0977, 4.259489], [4.0977, 4.3803, 3.853819], [-0.282597, 0.0, 6.084981], [3.108597, 2.826, 6.084981], [0.0, 0.0, 0.0], [2.826, 2.826, 0.0], [0.0, 0.0, 4.056654], [2.826, 2.826, 4.056654], [2.826, 0.0, 2.028327], [0.0, 2.826, 2.028327], [2.826, 0.0, 6.084981], [0.0, 2.826, 6.084981]]}, "structure_after_relaxing_A": {"symbols": ["O", "O", "O", "O", "O", "O", "O", "O", "O", "O", "O", "O", "Zr", "Ti", "Ti", "Zr", "Pb", "Pb", "Pb", "Pb"], "cell": [[5.652, 0.0, 0.0], [0.0, 5.652, 0.0], [0.001832, -0.069336, 8.161475]], "positions": [[1.249961, 1.59949, 8.133727], [3.991146, 1.256995, 0.160549], [1.662686, 4.325669, 8.000927], [4.403872, 3.983174, 0.027748], [0.15524, -0.152796, 2.098964], [2.671676, 2.944128, 1.981773], [1.578788, 1.122506, 4.108486], [4.48777, 1.534337, 3.920189], [1.166062, 4.048327, 4.241286], [4.075044, 4.460158, 4.05299], [5.498593, 0.08346, 6.062511], [2.982156, 2.638536, 6.179702], [-0.0, -0.0, -0.0], [2.826, 2.826, 0.0], [0.000916, -0.034668, 4.080738], [2.826916, 2.791332, 4.080738], [2.793997, -0.061422, 2.057652], [0.03292, 2.852754, 2.023085], [2.859836, -0.007914, 6.103823], [-0.031087, 2.72991, 6.13839]]}}], "superlattice": {"thicknesses_A": {"KTa₀.₅Sb₀.₅O₃": 21.8, "PbZr₀.₅Ti₀.₅O₃": 26.5}, "atoms_held": [1, 3, 6, 8, 11, 14, 17, 20, 23, 26, 29, 31, 34, 36, 39, 42, 45, 48, 51, 53, 56, 59, 63, 66, 70, 73, 76, 79, 82, 85, 89, 92, 95, 98, 102, 105, 108, 111, 115, 118], "structure_before_relaxing_A": {"symbols": ["O", "O", "O", "O", "O", "O", "O", "O", "O", "O", "O", "O", "O", "O", "O", "O", "O", "O", "O", "O", "O", "O", "O", "O", "O", "O", "O", "O", "O", "O", "O", "O", "O", "Ta", "Ta", "Ta", "Sb", "Sb", "Sb", "Sb", "Sb", "Ta", "Ta", "Ta", "K", "K", "K", "K", "K", "K", "K", "K", "K", "K", "K", "O", "O", "O", "O", "O", "O", "O", "O", "O", "O", "O", "O", "O", "O", "O", "O", "O", "O", "O", "O", "O", "O", "O", "O", "O", "O", "O", "O", "O", "O", "O", "O", "O", "O", "O", "O", "O", "O", "O", "Zr", "Zr", "Zr", "Ti", "Ti", "Ti", "Ti", "Ti", "Ti", "Ti", "Zr", "Zr", "Zr", "Pb", "Pb", "Pb", "Pb", "Pb", "Pb", "Pb", "Pb", "Pb", "Pb", "Pb", "Pb", "Pb"], "cell": [[5.652, 0.0, 0.0], [0.0, 5.652, 0.0], [0.006053, -0.225342, 48.331612]], "positions": [[1.417936, 1.186435, 48.331499], [1.411919, 1.411777, 7.929639], [1.411955, 1.411777, 15.859391], [4.240282, 1.411882, 7.929878], [4.240318, 1.411882, 15.85963], [1.417807, 4.014776, 48.331486], [1.41179, 4.240118, 7.929626], [1.411826, 4.240118, 15.859378], [4.240153, 4.240223, 7.929865], [4.240189, 4.240223, 15.859617], [5.652215, 5.3e-05, 1.982528], [5.652251, 5.3e-05, 9.91228], [5.652287, 5.3e-05, 17.842032], [2.825803, 2.826053, 1.982348], [2.825839, 2.826053, 9.9121], [2.825875, 2.826053, 17.841852], [1.414264, 1.414118, 3.965003], [1.4143, 1.414118, 11.894755], [1.414336, 1.414118, 19.824507], [4.237901, 1.414223, 3.964763], [4.237937, 1.414223, 11.894515], [4.237973, 1.414223, 19.824267], [1.414135, 4.237777, 3.964989], [1.414171, 4.237777, 11.894741], [1.414207, 4.237777, 19.824493], [4.237772, 4.237882, 3.96475], [4.237808, 4.237882, 11.894502], [4.237844, 4.237882, 19.824254], [5.651821, -5.3e-05, 5.947225], [5.651857, -5.3e-05, 13.876977], [2.826233, 2.825947, 5.947404], [2.826269, 2.825947, 13.877156], [2.826305, 2.825947, 21.806908], [-0.0, -0.0, -0.0], [5.652036, -0.0, 7.929752], [5.652072, -0.0, 15.859504], [2.826036, 2.826, 7.929752], [2.826072, 2.826, 15.859504], [5.652018, -0.0, 3.964876], [5.652054, -0.0, 11.894628], [5.65209, -0.0, 19.82438], [2.826018, 2.826, 3.964876], [2.826054, 2.826, 11.894628], [2.82609, 2.826, 19.82438], [2.826036, -3.1e-05, 1.982421], [2.826072, -3.1e-05, 9.912173], [2.826108, -3.1e-05, 17.841925], [5.651982, 2.825969, 1.982455], [5.652018, 2.825969, 9.912207], [5.652054, 2.825969, 17.841959], [2.826, 3.1e-05, 5.947331], [2.826036, 3.1e-05, 13.877083], [5.652054, 2.826031, 5.947297], [5.65209, 2.826031, 13.877049], [5.652126, 2.826031, 21.806801], [1.248686, 1.651492, 23.819439], [1.250518, 1.582156, 31.980914], [1.25235, 1.51282, 40.142389], [3.991703, 1.239661, 24.007736], [3.993535, 1.170325, 32.169211], [3.995367, 1.100989, 40.330686], [3.991146, 1.256995, 0.160549], [1.661411, 4.377671, 23.686639], [1.663243, 4.308335, 31.848114], [1.665075, 4.238999, 40.009589], [4.404429, 3.96584, 23.874935], [4.406261, 3.896504, 32.03641], [4.408093, 3.827168, 40.197885], [4.403872, 3.983174, 0.027748], [0.155797, 5.48187, 25.946151], [0.157629, 5.412534, 34.107626], [0.159461, 5.343198, 42.269101], [2.672233, 2.926794, 25.82896], [2.674065, 2.857458, 33.990435], [2.675897, 2.788122, 42.15191], [1.579345, 1.105172, 27.955673], [1.581177, 1.035836, 36.117148], [1.583009, 0.9665, 44.278623], [4.488327, 1.517003, 27.767376], [4.490159, 1.447667, 35.928851], [4.491991, 1.378331, 44.090326], [1.166619, 4.030993, 28.088473], [1.168451, 3.961657, 36.249948], [1.170283, 3.892321, 44.411423], [4.075601, 4.442824, 27.900177], [4.077433, 4.373488, 36.061652], [4.079265, 4.304152, 44.223127], [5.497318, 0.135462, 21.748223], [5.49915, 0.066126, 29.909698], [5.500982, -0.00321, 38.071173], [5.502814, -0.072546, 46.232648], [2.982713, 2.621202, 30.026889], [2.984545, 2.551866, 38.188364], [2.986377, 2.48253, 46.349839], [5.652557, -0.017334, 23.847187], [5.654389, -0.08667, 32.008662], [5.656221, -0.156006, 40.170137], [2.826557, 2.808666, 23.847187], [2.828389, 2.73933, 32.008662], [2.830221, 2.669994, 40.170137], [2.826, 2.826, -0.0], [5.653473, -0.052002, 27.927925], [5.655305, -0.121338, 36.0894], [5.657137, -0.190674, 44.250875], [2.827473, 2.773998, 27.927925], [2.829305, 2.704662, 36.0894], [2.831137, 2.635326, 44.250875], [2.794554, -0.078756, 25.904839], [2.796386, -0.148092, 34.066314], [2.798218, 5.434572, 42.227789], [0.033477, 2.83542, 25.870272], [0.035309, 2.766084, 34.031747], [0.037141, 2.696748, 42.193222], [2.858561, 0.044088, 21.789535], [2.860393, -0.025248, 29.95101], [2.862225, -0.094584, 38.112485], [2.864057, -0.16392, 46.27396], [5.62147, 2.712576, 29.985577], [5.623302, 2.64324, 38.147052], [5.625134, 2.573904, 46.308527]]}, "structure_after_relaxing_A": {"symbols": ["O", "O", "O", "O", "O", "O", "O", "O", "O", "O", "O", "O", "O", "O", "O", "O", "O", "O", "O", "O", "O", "O", "O", "O", "O", "O", "O", "O", "O", "O", "O", "O", "O", "Ta", "Ta", "Ta", "Sb", "Sb", "Sb", "Sb", "Sb", "Ta", "Ta", "Ta", "K", "K", "K", "K", "K", "K", "K", "K", "K", "K", "K", "O", "O", "O", "O", "O", "O", "O", "O", "O", "O", "O", "O", "O", "O", "O", "O", "O", "O", "O", "O", "O", "O", "O", "O", "O", "O", "O", "O", "O", "O", "O", "O", "O", "O", "O", "O", "O", "O", "O", "Zr", "Zr", "Zr", "Ti", "Ti", "Ti", "Ti", "Ti", "Ti", "Ti", "Zr", "Zr", "Zr", "Pb", "Pb", "Pb", "Pb", "Pb", "Pb", "Pb", "Pb", "Pb", "Pb", "Pb", "Pb", "Pb"], "cell": [[5.652, 0.0, 0.0], [0.0, 5.652, 0.0], [0.006053, -0.225342, 48.331612]], "positions": [[1.422006, 1.144135, 48.272044], [1.411919, 1.411777, 7.929639], [1.411938, 1.406623, 15.855484], [4.240282, 1.411882, 7.929878], [4.243236, 1.40662, 15.858457], [1.400741, 3.967312, 48.245013], [1.41179, 4.240118, 7.929626], [1.411577, 4.237335, 15.851792], [4.240153, 4.240223, 7.929865], [4.243567, 4.237345, 15.854225], [5.654611, -0.008498, 1.971962], [5.652251, 5.3e-05, 9.91228], [5.659866, -0.010755, 17.838988], [2.817962, 2.843542, 1.965466], [2.825839, 2.826053, 9.9121], [2.824553, 2.825248, 17.832068], [1.410883, 1.42197, 3.947157], [1.4143, 1.414118, 11.894755], [1.417649, 1.40675, 19.816623], [4.23818, 1.422067, 3.942278], [4.237937, 1.414223, 11.894515], [4.241521, 1.404886, 19.804136], [1.412937, 4.247593, 3.955266], [1.414171, 4.237777, 11.894741], [1.434108, 4.244509, 19.849506], [4.236976, 4.24746, 3.952409], [4.237808, 4.237882, 11.894502], [4.230162, 4.240217, 19.829554], [5.650213, 0.005637, 5.942792], [5.651857, -5.3e-05, 13.876977], [2.826374, 2.828062, 5.946633], [2.826269, 2.825947, 13.877156], [2.851891, 2.861076, 21.793509], [-0.003294, 0.105388, 0.004931], [5.652036, 0.0, 7.929752], [5.654043, -0.004527, 15.849137], [2.826036, 2.826, 7.929752], [2.82745, 2.821614, 15.859026], [5.651005, 0.008787, 3.962441], [5.652054, 0.0, 11.894628], [5.654689, -0.018501, 19.806366], [2.824787, 2.838147, 3.944496], [2.826054, 2.826, 11.894628], [2.834238, 2.773886, 19.834875], [2.822561, 0.038905, 1.962486], [2.826072, -3.1e-05, 9.912173], [2.828358, -0.02077, 17.830076], [5.655684, 2.855256, 1.95774], [5.652018, 2.825969, 9.912207], [5.655968, 2.821558, 17.833318], [2.825502, 0.005711, 5.942768], [2.826036, 3.1e-05, 13.877083], [5.651372, 2.829547, 5.942542], [5.65209, 2.826031, 13.877049], [5.655085, 2.784231, 21.866748], [1.526003, 1.416491, 23.852961], [1.250518, 1.582156, 31.980914], [1.258618, 1.474826, 40.110398], [4.285352, 1.546403, 23.962425], [3.993535, 1.170325, 32.169211], [3.970588, 1.048166, 40.29376], [4.222379, 1.379242, -0.043019], [1.4911, 4.212607, 23.800119], [1.663243, 4.308335, 31.848114], [1.638172, 4.186148, 40.074845], [4.11121, 4.297114, 23.828322], [4.406261, 3.896504, 32.03641], [4.403044, 3.801527, 40.214016], [4.227575, 4.20575, -0.047759], [0.083713, 5.66883, 25.953758], [0.157629, 5.412534, 34.107626], [0.11209, 5.369605, 42.286368], [2.829227, 2.936273, 25.837225], [2.674065, 2.857458, 33.990435], [2.682832, 2.584176, 42.169631], [1.552798, 1.160671, 27.990408], [1.581177, 1.035836, 36.117148], [1.559008, 0.959907, 44.313426], [4.514549, 1.59055, 27.817499], [4.490159, 1.447667, 35.928851], [4.417285, 1.268064, 44.199179], [1.203022, 4.10751, 28.035375], [1.168451, 3.961657, 36.249948], [1.166929, 3.858725, 44.331079], [4.070347, 4.482021, 27.916924], [4.077433, 4.373488, 36.061652], [4.162228, 4.216593, 44.236198], [5.644774, 0.006478, 21.75805], [5.497822, 0.091479, 29.913505], [5.500982, -0.00321, 38.071173], [5.631657, -0.286806, 46.322744], [2.99764, 2.670221, 30.03079], [2.984545, 2.551866, 38.188364], [2.814887, 2.497399, 46.367209], [5.647258, -0.056861, 23.854357], [5.654389, -0.08667, 32.008662], [5.661366, -0.134143, 40.169418], [2.813152, 2.730318, 23.858889], [2.828389, 2.73933, 32.008662], [2.841682, 2.692135, 40.175322], [2.846096, 2.969748, 0.05028], [5.634365, -0.088679, 27.933173], [5.655305, -0.121338, 36.0894], [5.678836, -0.13287, 44.249579], [2.800805, 2.742216, 27.939531], [2.829305, 2.704662, 36.0894], [2.858907, 2.707008, 44.285485], [2.77008, -0.235012, 25.854436], [2.796386, -0.148092, 34.066314], [2.858572, 5.649032, 42.243057], [-0.109984, 2.599706, 25.88612], [0.035309, 2.766084, 34.031747], [0.095049, 2.8082, 42.244797], [2.809239, -0.254712, 21.966773], [2.835934, -0.076472, 29.95205], [2.862225, -0.094584, 38.112485], [2.839094, 0.042338, 46.357791], [5.590308, 2.656823, 29.973127], [5.623302, 2.64324, 38.147052], [5.742307, 2.851311, 46.335173]]}}, "run_times": ["r²SCAN relaxation of a strained layer in the DFT code, 4 runs (20 atoms): 44 to 75 s each on 16 vCPUs (AMD EPYC, Intel Xeon).", "r²SCAN bands and permittivity of a strained layer in the DFT code, 2 runs (20 atoms): 58 to 134 s each on 16 vCPUs (AMD EPYC).", "r²SCAN, HSE06, dielectric-dependent hybrid and spin–orbit levels of a strained layer in the DFT code, 2 runs (20 atoms): 114 to 313 s each on 16 vCPUs (AMD EPYC).", "r²SCAN relaxation of the superlattice (120 atoms): 529 s on 16 vCPUs (Intel Xeon)."]}